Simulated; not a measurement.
{"formula": "Rb5PuO6", "space_group": "C2/m", "property": "relaxed structure and formation energy", "method": {"name": "r²SCAN+U (U = 1 eV on Pu)", "program": "dft", "known_error": "On 18 oxides and halides of Np and Pu in our tests, each left out of the fit of its elements' energies, it missed measured formation enthalpies by 0.04 eV per atom on average, but, partly against estimated enthalpies, it put some halides 0.05 to 0.27 too low."}, "notes": ["A learned potential took the relaxation's first steps, and DFT finished it. No distortion of lower symmetry was looked for, except any that an order of spins or orbitals brings, so the crystal may be unstable against one.", "The values with spin–orbit coupling rest on a further run, with no atom moved and the spins started along c. All the others leave it out.", "The hull is built from a list of measured and predicted phases of these elements, in the same method. Most of those were relaxed by a learned potential and then loosely by DFT, which in a few left the potential's cell as it was.", "The energies of the metals with a U, and of O₂, F₂ and Cl₂, each have a shift that is fitted to measured formation enthalpies.", "The density takes Pu's mass number as 244.", "A label such as Rb1 counts that element's sites, in the structure's order.", "The formation energy is relative to bcc Rb, Pu's fitted energy and O₂'s fitted energy.", "Our list of phases has no other structure of this formula, so none was compared.", "The moments on plutonium are the spins alone, without the orbital moment, which opposes the spin and is usually as large or larger. The real moments on plutonium, and their order, may be quite different, or they may vanish.", "Plutonium has no stable isotope, so this crystal is radioactive.", "The formation energy isn't corrected for spin–orbit coupling.", "In our tests on NpO₂ and PuO₂, the gap in r²SCAN+U was 0.9 to 1.4 eV too narrow (against the measured gaps in McCleskey et al., J. Appl. Phys. 113, 013515, 2013).", "With spin–orbit coupling a gap in r²SCAN+U is usually too narrow, so it needn't be nearer the real one than the gap without.", "r²SCAN+U can choose the wrong magnetic order, or give one to a crystal that really has none."], "caution": "Some of these results are doubtful; see the notes after them.", "structure": {"cell": {"a": 6.798, "b": 11.623, "c": 6.586, "beta": 110.4}, "sites": [["Rb", "2a", 0, 0, 0], ["Rb", "4g", 0, 0.331, 0], ["Rb", "4h", 0, 0.1658, 0.5], ["Pu", "2d", 0, 0.5, 0.5], ["O", "4i", 0.3222, 0, 0.6898], ["O", "8j", 0.1857, 0.3771, 0.6918]], "relaxed_in": "r²SCAN+U (U = 1 eV on Pu)", "before_relaxation": {"source": "a calculated one from the Alexandria database", "space_group": "C2/m", "cell": {"a": 6.875, "b": 11.827, "c": 6.699, "beta": 110.47}, "sites": [["Rb", "2a", 0, 0, 0], ["Rb", "4g", 0, 0.3365, 0], ["Rb", "4h", 0, 0.1669, 0.5], ["Pu", "2d", 0, 0.5, 0.5], ["O", "4i", 0.3208, 0, 0.6869], ["O", "8j", 0.1847, 0.3783, 0.6916]]}}, "values": {"formation_energy_eV_per_atom": -2.041, "energy_above_hull_meV_per_atom": 0, "band_gap_eV": 2.43, "gap_is_direct": false, "least_direct_gap_eV": 2.47, "density_g_per_cm3": 5.23, "volume_Å3_per_atom": 20.32, "magnetic_order": "ferromagnetic", "kind_of_order_is_decided_in_this_method": false, "net_moment_μB_per_formula_unit": 1.0, "band_gap_with_spin_orbit_eV": 1.95, "dimensions_of_bonding": 3, "is_polar": false, "nearest_neighbours_Å": {"Pu–O": 2.02, "Rb–O": 2.77}, "neighbours": {"Rb1": "6 O (4 at 2.77 and 2 at 3.48 Å)", "Rb2": "6 O (4 at 2.79 and 2 at 3.39 Å)", "Rb3": "6 O (2 at 2.85, 2 at 2.86 and 2 at 2.88 Å)", "Pu": "6 O (2 at 2.02 and 4 at 2.03 Å) [PuO₆ octahedron]", "O1": "1 Pu at 2.02 Å and 5 Rb (2 at 2.79, 2 at 2.86 and 1 at 3.48 Å)", "O2": "1 Pu at 2.03 Å and 5 Rb (4 at 2.77 to 2.88 and 1 at 3.39 Å)"}, "shortest_distances_of_other_pairs_Å": {"Rb–Rb": 3.81, "Rb–Pu": 3.82}, "lowest_mixture_of_other_formulas": [{"formula": "Rb4PuO5", "space_group": "I4/m", "share_of_atoms": 0.833, "formation_energy_eV_per_atom": -2.13, "structure_is_by_analogy": true}, {"formula": "Rb2O2", "space_group": "Immm", "share_of_atoms": 0.167, "formation_energy_eV_per_atom": -1.199, "structure_is_from": "the Materials Project"}], "energy_above_that_mixture_meV_per_atom": -67}, "notes_on_the_results": {"notes": ["The lowest orders that were compared lie within 1 meV per magnetic atom of each other, so in this method the crystal would order only below about 10 K, if at all, unless other pairs of spins couple more strongly.", "The relaxed crystal is itself among the listed phases, one from Alexandria.", "The magnetic order is undecided, since the lowest states are too close to rank with confidence.", "Occupations of the f shells' natural orbitals, out of 1 for each spin, with U = 1 eV on Pu: Pu, majority 0.99, 0.51 × 3, 0.23 × 3 and minority 0.35, 0.34 × 2, 0.20 × 3, 0.00. These 5f orbitals are found without spin–orbit coupling, which would mix them, so the real states are combinations of them.", "The electrons with a U may settle in several states, and this is the lowest that a search found in this cell.", "The band gap runs from the top of the valence bands at the zone-boundary point k = (0.5, 0.5, −0.5) in the minority spin to the bottom of the conduction bands at the zone-boundary point k = (0, 1, 0) in the other. The least direct gap within one spin lies at the zone-boundary point k = (0, 1, 0). Here k is in the reciprocal axes of the conventional cell."]}, "run_times": {"relaxation_and_ground_state": ["The learned potential PET-OMat, first guess at the structure, which DFT may not use (12 atoms): 10 s on 4 vCPUs (Intel Xeon).", "r²SCAN+U single point, 11 runs: from 7 s (12 atoms, 36 k-points, light settings) to 36 s (24 atoms, 20 k-points, spin-polarised, light settings) on 4 vCPUs, summing to 3.8 min.", "r²SCAN+U single point, 6 runs (spin-polarised): from 19 s (24 atoms, 18 k-points, light settings) to 50 s (24 atoms, 96 k-points) on 16 vCPUs, summing to 2.5 min.", "r²SCAN+U search for the lowest filling of the orbitals, 2 runs (12 atoms, 18 k-points, spin-polarised, light settings): 9 to 60 s each on 4 vCPUs (AMD EPYC).", "r²SCAN+U relaxation (12 atoms, 36 k-points, spin-polarised, 5 steps): 22 s on 16 vCPUs (AMD EPYC).", "r²SCAN+U single point with band energies, 2 runs (12 atoms, 192 k-points, spin-polarised): 33 s (bands at 45 k-points) and 60 s (bands at 97 k-points) on 16 vCPUs (Intel Xeon).", "r²SCAN+U single point with band energies (12 atoms, 3×3×3 k-mesh, bands at 11 k-points, spin-polarised): 31 s on 4 vCPUs (Intel Xeon).", "r²SCAN+U+SOC single point with band energies, 2 runs (12 atoms, 3×3×3 k-mesh): 39 s (bands at 11 k-points) and 5.2 min (with a search for the band edges over many further k-points) on 16 vCPUs (Intel Xeon).", "Together these used 3.1 vCPU-hours."]}}